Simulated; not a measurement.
{"formula": "SrCrU2N5", "space_group": "Immm", "property": "magnetic ground state among collinear orders", "method": {"name": "r²SCAN", "program": "dft", "known_error": "On compounds of Ce, Yb and the actinides in our tests, it told rightly whether a magnet has a net moment or is an antiferromagnet in 29 of 41, and gave moments to 30 of 43 that have no magnetic order. Its competing phases and elements may have used any of our builds. Put on one zero, their energies agreed within 0.13 meV per atom in nine of ten, but about one magnetic run in fifty ended in another state."}, "notes": ["The moments are spins alone, and a site's is that within a sphere whose radius is about 0.4 of its atom's shortest bond.", "A label such as N1 counts that element's sites, in the structure's order.", "The values with spin–orbit coupling rest on a further run, with no atom moved and the spins started along c. All the others leave it out. A small change in an actinide's spin doesn't show that the coupling matters little.", "A partly filled 5f shell has several states in r²SCAN, and a calculation can end in one that is up to 0.1 eV per atom above the lowest, with another gap and another ranking of the magnetic orders. In our tests against measurement, r²SCAN bound U₂N₃ too strongly, by 0.12 to 0.15 eV per atom, though it had UN's formation energy right.", "The moments on uranium are the spins alone, without the orbital moment, which opposes the spin and is usually as large or larger. The real moments on uranium, and their order, may be quite different, or they may vanish.", "The fillings of the 5f orbitals in these states weren't compared, so some of the difference between them may not be a coupling of the spins.", "r²SCAN puts the filled 5f levels of uranium too high and the empty ones too low, so the real gap may be much wider than r²SCAN's.", "With spin–orbit coupling a gap in r²SCAN is usually too narrow, so it needn't be nearer the real one than the gap without."], "caution": "Some of these results are doubtful; see the notes after them.", "values": {"magnetic_order": "antiferromagnetic", "kind_of_order_is_decided_in_this_method": true, "net_moment_μB_per_formula_unit": 0.0, "site_moments_μB": {"Cr": [1.87, -1.87], "U": [0.8, -0.8], "N1": [0.06, -0.06], "N2": [0.05, -0.05, 0.0]}, "with_spin_orbit": {"sizes_of_spin_moments_μB": {"Cr": 1.86, "U": 0.66}}, "without_it_on_the_same_k_points": {"sizes_of_spin_moments_μB": {"Cr": 1.87, "U": 0.8}}, "list_of_orders": [{"order": "the ground state's order (spins opposed in half of the Cr–U pairs at 2.96 Å, all of the Cr–Cr pairs at 3.81 Å, half of the Cr–U pairs at 4.33 Å and none of the U–U pairs at 4.53 Å)", "energy_meV_per_magnetic_atom": -24}, {"order": "spins opposed in half of the Cr–U pairs at 2.96 Å, all of the Cr–Cr pairs at 3.81 Å, none of the Cr–U pairs at 4.33 Å and all of the U–U pairs at 4.53 Å", "energy_meV_per_magnetic_atom": -20}, {"order": "spins opposed in half of the Cr–U pairs at 2.96 Å, all of the Cr–Cr pairs at 3.81 Å, half of the Cr–U pairs at 4.33 Å and all of the U–U pairs at 4.53 Å", "energy_meV_per_magnetic_atom": -15.2}, {"order": "spins opposed in half of the Cr–U pairs at 2.96 Å, all of the Cr–Cr pairs at 3.81 Å, all of the Cr–U pairs at 4.33 Å and all of the U–U pairs at 4.53 Å", "energy_meV_per_magnetic_atom": -10.0}, {"order": "parallel spins", "energy_meV_per_magnetic_atom": 0}, {"order": "Cr opposed to U (spins opposed in all of the Cr–U pairs at 2.96 Å, none of the Cr–Cr pairs at 3.81 Å, all of the Cr–U pairs at 4.33 Å and none of the U–U pairs at 4.53 Å)", "energy_meV_per_magnetic_atom": 13.2}]}, "structure": {"cell": {"a": 3.817, "b": 5.757, "c": 10.999}, "sites": [["Sr", "2a", 0, 0, 0], ["Cr", "2c", 0.5, 0.5, 0], ["U", "4j", 0.5, 0, 0.296], ["N", "2d", 0.5, 0, 0.5], ["N", "8l", 0, 0.2347, 0.3516]], "relaxed_in": "r²SCAN", "starting_structure": "a calculated one, made by putting other elements into a structure from the Materials Project or the Crystallography Open Database and relaxing it with the learned potential PET-OMat"}, "ground_state": {"method": "r²SCAN", "program": "dft", "energy_above_hull_meV_per_atom": 28}, "notes_on_the_results": {"notes": ["By their coarse meshes of k-points, the list's energies can be several meV off.", "Spins are opposed in half of the Cr–U pairs at 2.95 Å and in half of the U–U pairs at 3.60 Å. The spins form (110) layers 1.6 Å apart, two up and two down. The pairs that N bridges at over 140° are Cr–N–Cr at 3.82 Å (180°), all opposed; Cr–N–U at 4.35 Å (176°), half opposed; and U–N–U at 4.49 Å (180°), all parallel.", "This is the lowest state found from 17 collinear starts. The list's distances and energies, per Cr or U atom, are from rougher runs with fewer k-points, on the structure relaxed from parallel spins. With the two compared states relaxed and with the full k-points, this state lies 36 meV per Cr or U atom below parallel spins. The list leaves out further states, from +26 up.", "In its magnetic order, a distortion shifts atoms by up to 0.03 Å, which is averaged out in the structure that is given. Before that averaging, U has 7 N at 2.22 to 2.47 Å."]}}